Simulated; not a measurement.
{"material": "amorphous SiO₂/largely crystalline HfO₂ with an oxide layer of 50% Gd and 50% Zr", "family": "dipole layers between amorphous silica and largely crystalline hafnia", "design": {"dopant": "Gd", "codopant": "Zr", "share": 50}, "added_cations_1e14_per_cm2": {"Gd": 3.63, "Zr": 3.63}, "method": "Learned potentials made this structure. NEP89 quenched the two films, and PET-MAD relaxed them, and then, with every mass set to 25 u, melted the middle of the stack at 5000 K, held it at 3200 K for 4.5 ps, cooled it to 1400 K in 9 ps and then to 100 K, and relaxed it. r²SCAN in VASP at 420 eV (PAW, Γ point, dipole correction) then relaxed it for up to 12 steps, towards 0.12 eV/Å. Atoms tagged 0 stayed where the potentials put them, and those tagged 2 moved as one body. A threshold shift is the vacuum step of a blank, which is the same stack with a layer of HfO₂, less this stack's. The learned potential is poor for open 4f shells, so it melted Y in place of Gd, and only the DFT relaxation tells the two apart. There Gd is trivalent, with its 4f electrons held in the core, so their levels are left out of the gap. Our DFT code has no PAW file of Eu, Gd or Yb with 4f in the core, so VASP calculated these cells. The undoped ones are our DFT code's.", "check_against_measurements": "This method missed its check: for six elements, differences between mean shifts were 0.32 V off, where 0.25 was allowed and predicting no change gives 0.44. That supports a large change's direction, and not its size. The other quantities are unchecked. Measured with Gd alone, in other stacks: about −0.35 V from a cap of unknown dose, though +0.11 V without the gate's silicon overlayer (Caraveo-Frescas et al., Applied Physics Letters, 2012). No measured shift was compared for Zr.", "limits": "There is no silicon channel, gate metal or fixed charge, and the layer was put at the interface by hand. The potentials have no explicit long-range electrostatics. PET-MAD's energies favour large dipoles more than r²SCAN's do, so it probably exaggerates differences between layers. The slab's free faces can set its gap. The melt's height is fixed by an assumed volume for each oxide, which the added thickness mostly repeats.", "note": "This is one small glass. Its step scatters from glass to glass by 0.6 to 1.2 V, depending on the layer, so only the mean of many is a prediction. A state's shares are of its weight inside VASP's PAW spheres, and another division would give other shares.", "zero_of_the_shifts": "The blank only adds HfO₂ to HfO₂, which should shift nothing, yet its vacuum step lies 0.26 ± 0.05 V from that of the stack with no layer, for an unknown cause. So the zero of these shifts is unsure by about that much, and those from the blank were mostly more negative than the measured ones. This layer's mean shift is negative from the blank and positive from the stack with no layer, so the calculation doesn't show which way it moves a threshold.", "threshold_shift_of_all_cells_V": {"mean": -0.202, "standard_error": 0.063, "cells": 128, "mean_from_the_stack_with_no_layer": 0.063}, "r2SCAN": {"vacuum_step_hafnia_less_silica_eV": -0.278, "slab_gap_eV": 3.761, "highest_filled_state_shares": {"O": 0.93, "Si": 0.0, "Hf": 0.04, "Gd": 0.03, "Zr": 0.0}, "lowest_empty_state_shares": {"O": 0.12, "Si": 0.0, "Hf": 0.16, "Gd": 0.02, "Zr": 0.7}, "threshold_shift_V": -1.345, "largest_force_left_eV_per_angstrom": 0.114, "dopants": {"Gd": {"effective_coordination_number": 5.1, "oxygen_bond_angstrom": 2.267, "share_of_its_oxygens_on_Si": 0.26, "share_of_its_oxygens_on_Hf": 0.74}, "Zr": {"effective_coordination_number": 4.9, "oxygen_bond_angstrom": 2.059, "share_of_its_oxygens_on_Si": 0.22, "share_of_its_oxygens_on_Hf": 0.72}}, "Si_O_Si_bridges": 44, "oxygens_on_one_Si": 8, "O_O_bonds": 0}, "structure_from_the_learned_potentials": {"cell_angstrom": [10.5, 10.5, 29.0], "elements": "O Si O Si O O O Si Si Si Si O O O O O O O Si O O O O O O O O Si Si O O O Si Si Si Si O O O O O Si O Si Si O O Si O O O Si Si Si O O Si O O O O O O O O O O Si Si O O Si O O O O Hf O Hf O Hf O O O O O O O Hf O O O O Hf O Hf Hf Hf Hf Hf O O O O O O O O Hf Hf O O O O O O O O Hf Hf O O Hf O Hf O O Hf O Hf O Hf O O Hf O Hf O Hf Hf O Hf O O O O O O O O O O Gd O O Zr Gd Zr Gd Zr O O O Zr Gd O", "tags": "1110001101110111100011001101110100101100111100011110000000010000010000011221121111111212211212212211222212111121112221121222222221121121221211221111111111111111111111", "positions_angstrom": [[8.076, 4.846, 11.862], [2.364, 1.927, 13.551], [6.039, 2.527, 9.34], [8.991, 2.382, 6.292], [5.299, 9.043, 7.191], [9.316, 6.219, 5.206], [5.614, 3.723, 11.444], [9.495, 1.57, 11.219], [4.609, 7.704, 7.774], [1.291, 3.641, 11.188], [9.922, 1.808, 14.043], [1.89, 0.008, 10.289], [9.418, 9.768, 7.553], [0.291, 2.418, 10.762], [7.039, 5.243, 9.53], [2.264, 3.15, 12.436], [4.133, 5.344, 9.571], [3.86, 3.095, 8.079], [1.38, 1.75, 6.651], [6.755, 5.609, 5.198], [3.018, 9.565, 15.868], [4.621, 7.789, 9.412], [10.026, 8.776, 5.205], [5.055, 3.831, 5.939], [5.76, 6.264, 11.47], [8.341, 1.619, 10.118], [8.08, 2.36, 7.646], [4.38, 6.637, 10.536], [9.501, 5.618, 11.478], [9.436, 7.052, 12.177], [10.437, 7.407, 7.404], [9.016, 2.041, 12.7], [5.292, 5.45, 5.872], [2.692, 6.386, 6.223], [2.761, 1.015, 9.365], [8.342, 5.941, 8.832], [3.414, 6.955, 11.776], [9.575, 5.674, 9.836], [0.071, 2.704, 6.564], [8.96, 0.892, 5.587], [1.989, 4.11, 9.784], [5.196, 2.302, 10.713], [0.337, 4.783, 11.864], [0.664, 9.608, 10.795], [9.948, 10.167, 6.055], [8.339, 5.241, 7.391], [8.464, 3.611, 5.373], [7.322, 1.68, 8.874], [9.906, 0.0, 11.347], [1.02, 8.806, 12.127], [9.229, 0.638, 14.941], [4.161, 2.634, 6.557], [5.199, 0.071, 7.706], [8.218, 5.172, 5.772], [0.951, 0.298, 6.053], [2.693, 2.35, 5.885], [10.4, 7.28, 5.773], [2.547, 5.174, 7.316], [3.906, 0.121, 8.684], [0.034, 8.652, 9.671], [8.208, 7.57, 8.672], [5.4, 6.366, 7.239], [3.919, 6.022, 5.189], [6.625, 0.3, 8.414], [1.715, 1.569, 8.214], [3.607, 2.014, 10.373], [4.995, 1.237, 6.58], [9.597, 8.398, 8.403], [3.162, 4.442, 8.644], [3.12, 7.67, 7.117], [1.366, 6.71, 5.371], [6.661, 4.919, 11.067], [0.63, 9.039, 14.67], [1.788, 9.749, 23.807], [1.789, 6.251, 23.811], [2.82, 2.225, 18.857], [2.359, 6.242, 16.915], [1.787, 2.748, 23.808], [4.801, 8.556, 16.03], [7.273, 2.762, 16.444], [4.269, 0.981, 19.667], [0.441, 3.776, 17.687], [8.717, 7.827, 14.829], [5.198, 6.368, 20.19], [6.069, 6.789, 16.148], [4.194, 4.501, 21.798], [7.879, 0.721, 18.151], [9.443, 4.507, 21.797], [2.939, 8.0, 23.383], [2.81, 6.128, 18.89], [0.1, 9.686, 19.967], [9.447, 7.999, 21.798], [5.418, 0.928, 18.047], [2.936, 0.999, 23.38], [6.714, 1.002, 21.994], [9.934, 7.929, 19.112], [0.353, 9.749, 22.278], [5.604, 6.251, 22.282], [6.617, 9.601, 18.574], [1.006, 9.473, 16.563], [9.44, 1.006, 21.795], [1.468, 4.501, 21.993], [9.48, 9.753, 23.746], [9.478, 2.753, 23.748], [8.273, 3.673, 19.208], [9.481, 6.251, 23.753], [0.985, 0.839, 17.481], [5.273, 4.569, 14.402], [5.946, 10.338, 13.091], [9.994, 4.428, 19.522], [6.718, 4.502, 21.992], [10.086, 3.128, 14.933], [0.399, 2.71, 20.144], [9.439, 6.095, 17.815], [4.19, 1.0, 21.798], [7.04, 6.25, 23.811], [4.23, 9.752, 23.755], [5.726, 4.198, 17.897], [6.822, 2.585, 18.505], [8.185, 1.001, 23.379], [5.457, 9.825, 20.191], [4.23, 6.248, 23.751], [8.19, 8.0, 23.382], [1.473, 8.0, 21.992], [2.936, 4.498, 23.382], [7.037, 2.753, 23.809], [6.72, 7.999, 21.994], [5.6, 2.752, 22.281], [7.039, 9.749, 23.808], [1.088, 0.872, 19.505], [3.365, 0.702, 13.192], [5.601, 9.75, 22.282], [9.683, 8.796, 17.198], [3.14, 4.382, 17.014], [0.351, 2.751, 22.278], [5.458, 2.658, 20.107], [8.188, 4.501, 23.381], [1.465, 1.0, 21.991], [2.093, 2.749, 16.999], [0.353, 6.252, 22.282], [7.916, 8.121, 18.865], [6.268, 4.672, 16.02], [4.195, 8.006, 21.8], [4.227, 2.75, 23.75], [5.735, 1.052, 11.557], [8.104, 5.376, 15.685], [3.537, 6.996, 15.468], [4.846, 8.582, 17.998], [6.82, 9.306, 16.478], [0.12, 6.274, 20.127], [2.527, 2.397, 15.099], [7.698, 9.563, 12.885], [3.623, 7.96, 19.705], [2.711, 10.203, 19.698], [0.858, 1.224, 13.537], [9.919, 4.722, 16.151], [2.565, 9.236, 13.618], [9.498, 8.702, 13.28], [4.247, 4.643, 19.484], [8.104, 7.396, 16.584], [6.113, 0.803, 14.735], [0.877, 5.857, 15.666], [1.509, 7.993, 17.819], [7.578, 0.779, 16.049], [4.641, 6.356, 13.55], [4.882, 8.695, 13.822]]}, "structure_after_r2SCAN": {"cell_angstrom": [10.5, 10.5, 29.0], "elements": "O Si O Si O O O Si Si Si Si O O O O O O O Si O O O O O O O O Si Si O O O Si Si Si Si O O O O O Si O Si Si O O Si O O O Si Si Si O O Si O O O O O O O O O O Si Si O O Si O O O O Hf O Hf O Hf O O O O O O O Hf O O O O Hf O Hf Hf Hf Hf Hf O O O O O O O O Hf Hf O O O O O O O O Hf Hf O O Hf O Hf O O Hf O Hf O Hf O O Hf O Hf O Hf Hf O Hf O O O O O O O O O O Gd O O Zr Gd Zr Gd Zr O O O Zr Gd O", "tags": "1110001101110111100011001101110100101100111100011110000000010000010000011221121111111212211212212211222212111121112221121222222221121121221211221111111111111111111111", "positions_angstrom": [[8.066, 4.814, 11.842], [2.499, 2.037, 13.513], [6.018, 2.56, 9.269], [8.991, 2.382, 6.292], [5.299, 9.043, 7.191], [9.316, 6.219, 5.206], [5.611, 3.715, 11.406], [9.507, 1.644, 11.224], [4.609, 7.704, 7.774], [1.278, 3.699, 11.161], [10.089, 1.828, 14.088], [1.893, 0.022, 10.315], [9.418, 9.768, 7.553], [0.299, 2.469, 10.713], [7.03, 5.279, 9.538], [2.264, 3.226, 12.396], [4.158, 5.334, 9.54], [3.86, 3.095, 8.079], [1.38, 1.75, 6.651], [6.755, 5.609, 5.198], [2.762, 9.707, 15.812], [4.639, 7.79, 9.402], [10.026, 8.776, 5.205], [5.055, 3.831, 5.939], [5.722, 6.266, 11.469], [8.31, 1.722, 10.16], [8.08, 2.36, 7.646], [4.367, 6.629, 10.51], [9.471, 5.62, 11.452], [9.319, 7.069, 12.087], [10.437, 7.407, 7.404], [9.192, 2.137, 12.75], [5.292, 5.45, 5.872], [2.692, 6.386, 6.223], [2.758, 1.017, 9.367], [8.342, 5.941, 8.832], [3.343, 6.968, 11.682], [9.584, 5.642, 9.81], [0.071, 2.704, 6.564], [8.96, 0.892, 5.587], [1.974, 4.165, 9.764], [5.182, 2.326, 10.648], [0.32, 4.82, 11.867], [0.636, 9.634, 10.78], [9.948, 10.167, 6.055], [8.339, 5.241, 7.391], [8.464, 3.611, 5.373], [7.314, 1.695, 8.881], [9.893, 0.065, 11.308], [0.926, 8.785, 12.086], [9.302, 0.709, 14.96], [4.161, 2.634, 6.557], [5.199, 0.071, 7.706], [8.218, 5.172, 5.772], [0.951, 0.298, 6.053], [2.693, 2.35, 5.885], [10.4, 7.28, 5.773], [2.547, 5.174, 7.316], [3.906, 0.121, 8.684], [0.031, 8.678, 9.65], [8.208, 7.57, 8.672], [5.4, 6.366, 7.239], [3.919, 6.022, 5.189], [6.625, 0.3, 8.414], [1.715, 1.569, 8.214], [3.582, 2.055, 10.342], [4.995, 1.237, 6.58], [9.597, 8.398, 8.403], [3.162, 4.442, 8.644], [3.12, 7.67, 7.117], [1.366, 6.71, 5.371], [6.637, 4.934, 11.07], [0.416, 9.095, 14.574], [1.496, 9.938, 23.587], [1.498, 6.44, 23.591], [2.545, 2.417, 18.623], [1.97, 6.379, 16.755], [1.495, 2.937, 23.587], [4.535, 8.65, 15.928], [7.198, 2.854, 16.281], [3.996, 1.177, 19.45], [0.228, 4.075, 17.609], [8.481, 7.9, 14.7], [4.903, 6.54, 19.975], [5.766, 6.843, 15.867], [3.902, 4.69, 21.578], [7.629, 0.836, 18.024], [9.151, 4.695, 21.576], [2.647, 8.188, 23.163], [2.467, 6.279, 18.694], [-0.169, 9.876, 19.76], [9.155, 8.187, 21.578], [5.17, 1.065, 17.862], [2.644, 1.188, 23.16], [6.422, 1.19, 21.774], [9.647, 8.122, 18.938], [0.061, 9.938, 22.058], [5.312, 6.439, 22.062], [6.328, 9.739, 18.414], [0.68, 9.657, 16.43], [9.148, 1.194, 21.575], [1.176, 4.69, 21.773], [9.188, 9.942, 23.526], [9.186, 2.942, 23.527], [8.007, 3.865, 18.95], [9.189, 6.439, 23.533], [0.692, 1.038, 17.31], [5.058, 4.556, 14.221], [5.813, 10.448, 13.023], [9.71, 4.613, 19.379], [6.426, 4.691, 21.772], [10.388, 3.088, 15.066], [0.106, 2.893, 19.954], [9.143, 6.287, 17.604], [3.898, 1.189, 21.577], [6.749, 6.439, 23.59], [3.939, 9.94, 23.535], [5.448, 4.227, 17.639], [6.593, 2.694, 18.316], [7.893, 1.19, 23.159], [5.163, 10.023, 19.994], [3.939, 6.437, 23.531], [7.898, 8.189, 23.162], [1.181, 8.189, 21.771], [2.644, 4.687, 23.161], [6.745, 2.941, 23.588], [6.429, 8.188, 21.773], [5.308, 2.941, 22.061], [6.747, 9.938, 23.588], [0.814, 1.068, 19.325], [3.522, 0.847, 13.11], [5.309, 9.938, 22.062], [9.351, 9.022, 17.017], [2.814, 4.571, 16.79], [0.059, 2.94, 22.058], [5.223, 2.808, 19.898], [7.896, 4.69, 23.161], [1.173, 1.189, 21.771], [1.788, 2.927, 16.777], [0.061, 6.44, 22.062], [7.635, 8.266, 18.683], [6.067, 4.668, 15.818], [3.904, 8.195, 21.58], [3.935, 2.939, 23.53], [5.741, 1.042, 11.404], [7.851, 5.463, 15.495], [3.198, 7.156, 15.373], [4.617, 8.675, 17.863], [6.545, 9.43, 16.322], [-0.175, 6.472, 19.925], [2.654, 2.492, 15.045], [7.586, 9.677, 12.821], [3.248, 8.143, 19.518], [2.434, 10.414, 19.483], [1.024, 1.195, 13.558], [9.639, 4.814, 16.031], [2.396, 9.454, 13.578], [9.344, 8.731, 13.186], [3.959, 4.797, 19.244], [7.802, 7.504, 16.436], [6.147, 1.013, 14.559], [0.516, 5.984, 15.458], [1.132, 8.152, 17.667], [7.529, 0.831, 15.931], [4.452, 6.457, 13.56], [4.71, 8.856, 13.787]]}, "run_times": ["melt and quench of 2 cells with the learned potential PET-MAD, 64 runs (166 atoms): 2,068 to 4,930 s each on 4 vCPUs (AMD EPYC, Intel Xeon).", "r²SCAN relaxation in VASP, 128 runs (166 atoms): 1,004 to 11,550 s each on 16 vCPUs (AMD EPYC, Intel Xeon).", "HSE06 single point in VASP, 4 runs (166 atoms): 1,607 to 2,056 s each on 16 vCPUs (AMD EPYC, Intel Xeon)."]}